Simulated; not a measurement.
{"formula": "Cu3SbS4", "space_group": "P-43m", "property": "orbital make-up of the electronic states", "method": {"name": "r²SCAN, with Löwdin's projections of the states", "program": "our DFT code", "known_error": "In our tests on 61 crystals, our DFT code and VASP agreed within 0.05 eV on a centre and 1 point on a share nine times in ten, but another choice of orbitals often changes a share by 10 to 60% of itself, and typically moves a centre by 0.1 eV, or by 0.3 for an early metal's d and 0.7 for a metal's p."}, "notes": ["Our DFT code projects the states on free atoms' orbitals, made orthogonal by Löwdin's method, and our own script averages over energy, so counts and shares are approximate.", "A shell's centre is the mean energy of the middle 80% of its filled states, over all its element's atoms, and its marks are the means around their 10% and 90% points. Its count includes its share of the bonds, so a formally empty shell has one too.", "Energies are from the Fermi level, and states are counted down to −12 eV, or −17 for Sb 5s, Sb 5p and S 3p. A shell may have gaps between its marks, so its centre is a mean and needn't be a level. Weight in a distant band can pull a mark far out, and the centre too.", "Densities of states are of both spins, and are converged to about 5%, except beside narrow peaks and in dips. Those at the Fermi level are averaged over about 0.1 eV, so beside a steep edge they take in its tail.", "The rest of the states lies in shells that aren't named, such as most elements' outer s, or in no orbital, as between the atoms. Most metals' empty p shells aren't projected on, so their neighbours' counts and shares take in part of that weight.", "These states are calculated without spin–orbit coupling, which would split Sb 5p.", "The remaining notes are on the crystal's structure and ground state.", "r²SCAN puts Cu's and Ag's filled d levels too high, so such a compound's gap is typically 0.6 to 1.1 eV too narrow, and can close."], "structure": {"cell": {"a": 5.371}, "sites": [["Cu", "3c", 0, 0.5, 0.5], ["Sb", "1a", 0, 0, 0], ["S", "4e", 0.2636, 0.2636, 0.2636]], "relaxed_in": "r²SCAN", "starting_structure": "a calculated one from the Alexandria database"}, "values": {"filled_shells": {"Cu 3d": {"electrons_per_atom": 9.7, "centre_eV": -2.26, "lower_mark_eV": -4.4, "upper_mark_eV": -1.0}, "Sb 5s": {"electrons_per_atom": 1.6, "centre_eV": -10.69, "lower_mark_eV": -15.2, "upper_mark_eV": -4.2}, "Sb 5p": {"electrons_per_atom": 2.4, "centre_eV": null, "lower_mark_eV": null, "upper_mark_eV": -1.8}, "S 3p": {"electrons_per_atom": 4.8, "centre_eV": -4.3, "lower_mark_eV": -6.4, "upper_mark_eV": -0.9}}, "states_at_the_fermi_level_per_eV_per_atom": 0.21, "mean_states_per_eV_per_atom_in_ranges_from_the_fermi_level": {"−1.5 to 0 eV": 0.79, "−0.3 to 0 eV": 0.31, "0 to 0.3 eV": 0.13, "0 to 1.5 eV": 0.17}, "shares_at_the_fermi_level_percent": {"S 3p": 50, "Cu 3d": 39, "Sb 5s": 5, "Sb 5p": 2, "the rest": 4}, "states_at_the_fermi_level_per_eV_per_atom_of_its_element": {"Cu 3d": 0.22, "Sb 5s": 0.084, "Sb 5p": 0.026, "S 3p": 0.21}}, "ground_state": {"method": "r²SCAN", "program": "our DFT code", "energy_above_hull_meV_per_atom": 18, "magnetic_order": "none"}, "notes_on_the_results": {"notes": ["Part of Sb 5p lies far down, among the s bands, which pull its lower mark down to −14.1 eV, and can pull its centre too, which comes out at −6.35 eV, so neither is given as a value.", "Within 1.5 eV of the Fermi level the density of states, per eV and atom and averaged over about 0.1 eV, is highest (1.25) at the lower end of that range. Unaveraged, it is under 0.002, as in a gap or a very light band, from about +1.09 to +1.59 eV."]}, "run_times": {"this_property": ["Our DFT code, r²SCAN single point with density of states (8 atoms, 7×7×7 k-mesh, 12×12×12 k-mesh for the density of states): 34 s on 4 vCPUs (AMD EPYC)."]}}